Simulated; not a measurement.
{"material": "amorphous Al₃O₃N", "defect": "H in place of O", "method": "These results are calculated by density functional theory, in the hybrid HSE06 unless a key names another functional. The film is modelled by 6 periodic cells, with no surface, which were chosen from 12 for a low energy and a wide gap. First the learned potential PET-MAD-S 1.6 quenched them from the melt at about 60 K/ps, with springs to keep hot anions from pairing. r²SCAN then aged each by keeping whichever of over 100 local disturbances lowered it, and r²SCAN+rVV10 relaxed it to zero stress. Plain r²SCAN then relaxed its atoms once more. Each site is a random O atom of a cell. The film only relaxes about the defect, and isn't melted or annealed with it, so an impurity that was there during growth may be bonded otherwise. Our plane-wave PAW DFT code relaxed each charge at fixed volume and spin, first in r²SCAN (500 eV) from distorted starts and from the neighbouring charges' structures, and then in HSE06 (450 eV) from the best of those, at the k-point (¼, ¼, ¼), with Γ too for the band edges. Spin–orbit coupling and zero-point motion are left out. Charged cells have Kumagai and Oba's correction, and vertical levels that of Gake et al., both in our own code, with the film's dielectric constants from perturbation theory in r²SCAN, at Γ in one to three of its cells.", "known_error": "In our tests, mostly on vacancies, H and main-group guests in oxides and nitrides, a site's thermodynamic level in HSE06 moved by 0.05 eV in VASP at the same structures (root mean square), by 0.2 in a cell four times as large, and by 0.2 with 60% more starts, which moved a mean of six sites by 0.1. Most hardly moved, and a few by 1 eV or more. Those starts moved HSE06's vertical levels by 0.4 eV, and formation energies in both HSE06 and r²SCAN by 0.2, apart from two sites in Si₃N₄. Where we compared them, HSE06's gaps of such cells lay from about 1.5 eV under measured ones (SiO₂ and AlN) to about 1 over (Nb₂O₅), so whether a level near an edge is in a real film's gap isn't settled.", "check_against_measurements": "We found no measured level of an identified defect in an amorphous nitride. In HSE06, eleven vertical levels in amorphous oxides were 0.9 eV from measured absorption, photoemission and detrapping energies (root mean square), which misses our bar of 0.6, though an absorption also has the attraction that these leave out. The error in a change was 1.2 eV, against 2.1 for predicting none. HSE06's thermodynamic levels in two silicate glasses failed against redox potentials in melts: under 80% of pairs were in order, and changes were worse than predicting none. A melt compensates each charge and these cells don't, and the errors follow the defect's charge, by about 1 eV for each unit.", "definitions": "A level is the Fermi level at which two relaxed charges are equal in energy, whatever barrier lies between them. A vertical level keeps the atoms of its first charge, and has no attraction between electron and hole. Each method's edges are its own highest filled and lowest empty levels of the same cell with nothing added. They can be tail states, and they and the film's own traps can lie on the miscoordinated atoms that a fast quench leaves. U is the level at which a charge gains an electron less that at which it loses one. It is given only at sites where every carrier is on or beside the defect, so its mean needn't be the difference of the mean levels. A carrier counts as spread if under about half of it lies in a sphere of 15 atoms' volume. So small a cell can't hold a shallow, hydrogen-like state. A state with no unpaired electron is spin-restricted. Each method has its own state of each charge, which is the lowest that it found, except that one with a spread carrier has to be 0.7 eV lower to count, and one with a carrier trapped elsewhere 0.5 eV. Charges that weren't tried can be lower, as the film itself can trap further carriers. A bond is any contact within 0.45 Å of the covalent radii's sum that no third atom bridges at over 80°. Formation energies have the Fermi level at the method's own valence edge, and exchange atoms with H₂ molecules and O₂ molecules. They leave out what the glass itself gained, where undoing the defect shows a gain.", "charges_tried": ["+1", "0", "−1"], "sites": 6, "levels": [{"charges": "+1/0", "above_valence_edge_in_hse06_ev": {"mean": 4.01, "standard_deviation": 0.3, "sites": 6}, "below_conduction_edge_in_hse06_ev": {"mean": 0.56, "standard_deviation": 0.21, "sites": 6}, "above_valence_edge_by_site_in_hse06_ev": [4.28, 4.33, 4.21, 3.84, 3.72, 3.66], "above_valence_edge_where_all_carriers_are_on_or_beside_the_defect_in_hse06_ev": {"mean": 3.94, "standard_deviation": 0.28, "sites": 5}, "above_valence_edge_in_r2scan_ev": {"mean": 3.26, "standard_deviation": 0.25, "sites": 6}, "notes_on_hse06": ["At 2 of the 6 sites the spin changes on the atoms beside the H, and hardly on the H itself.", "At 1 of the 6 sites a carrier lies mainly on the film's atoms beyond the defect's first neighbours at charge 0, in a trap that the film has anyway or that the defect made."]}, {"charges": "0/−1", "above_valence_edge_in_hse06_ev": {"mean": 3.28, "standard_deviation": 0.73, "sites": 6}, "below_conduction_edge_in_hse06_ev": {"mean": 1.29, "standard_deviation": 0.5, "sites": 6}, "above_valence_edge_by_site_in_hse06_ev": [2.97, 4.31, 3.72, 3.56, 2.85, 2.24], "above_valence_edge_where_all_carriers_are_on_or_beside_the_defect_in_hse06_ev": {"mean": 3.28, "standard_deviation": 0.43, "sites": 4}, "above_valence_edge_in_r2scan_ev": {"mean": 2.68, "standard_deviation": 0.72, "sites": 6}, "notes_on_hse06": ["At 2 of the 6 sites the spin changes on the atoms beside the H, and hardly on the H itself.", "At 1 of the 6 sites a carrier lies mainly on the film's atoms beyond the defect's first neighbours at charge 0 and −1, in a trap that the film has anyway or that the defect made.", "At 1 of the 6 sites a carrier lies mainly on the film's atoms beyond the defect's first neighbours at charge −1, in a trap that the film has anyway or that the defect made."]}, {"charges": "+1/−1", "above_valence_edge_in_hse06_ev": {"mean": 3.64, "standard_deviation": 0.48, "sites": 6}, "below_conduction_edge_in_hse06_ev": {"mean": 0.93, "standard_deviation": 0.26, "sites": 6}, "above_valence_edge_by_site_in_hse06_ev": [3.63, 4.32, 3.96, 3.7, 3.29, 2.95], "above_valence_edge_where_all_carriers_are_on_or_beside_the_defect_in_hse06_ev": {"mean": 3.64, "standard_deviation": 0.28, "sites": 4}, "above_valence_edge_in_r2scan_ev": {"mean": 2.97, "standard_deviation": 0.46, "sites": 6}, "notes_on_hse06": ["At 2 of the 6 sites a carrier lies mainly on the film's atoms beyond the defect's first neighbours at charge −1, in a trap that the film has anyway or that the defect made."]}], "vertical_levels": [{"from_charge": "0", "to_charge": "+1", "above_valence_edge_in_hse06_ev": {"mean": 1.51, "standard_deviation": 0.37, "sites": 4}, "below_conduction_edge_in_hse06_ev": {"mean": 3.02, "standard_deviation": 0.48, "sites": 4}, "above_valence_edge_by_site_in_hse06_ev": [1.11, null, 1.61, 1.97, null, 1.36], "notes_on_hse06": ["At 2 of the 6 sites there is no value, as a carrier lay away from the defect, the orbital nearest the gap wasn't the defect's, the changed state wasn't found on it, or a calculation failed. The mean leaves such sites out."]}, {"from_charge": "0", "to_charge": "−1", "above_valence_edge_in_hse06_ev": {"mean": 4.72, "standard_deviation": 0.24, "sites": 3}, "below_conduction_edge_in_hse06_ev": {"mean": -0.21, "standard_deviation": 0.27, "sites": 3}, "above_valence_edge_by_site_in_hse06_ev": [4.72, null, 4.95, null, null, 4.48], "notes_on_hse06": ["At 3 of the 6 sites it lies within the conduction band.", "At 3 of the 6 sites there is no value, as a carrier lay away from the defect, the orbital nearest the gap wasn't the defect's, the changed state wasn't found on it, or a calculation failed. The mean leaves such sites out."]}, {"from_charge": "−1", "to_charge": "0", "above_valence_edge_in_hse06_ev": {"mean": 1.5, "sites": 1}, "below_conduction_edge_in_hse06_ev": {"mean": 3.17, "sites": 1}, "above_valence_edge_by_site_in_hse06_ev": [1.5, null, null, null, null, null], "notes_on_hse06": ["At 5 of the 6 sites there is no value, as a carrier lay away from the defect, the orbital nearest the gap wasn't the defect's, the changed state wasn't found on it, or a calculation failed. The mean leaves such sites out."]}], "u_by_charge_in_hse06_ev": {"0": {"mean": -0.74, "standard_deviation": 0.46, "sites": 4}}, "states_in_hse06": [{"charge": "+1", "sites_where_it_is_the_lowest_of_the_charges_tried_somewhere_in_the_gap": 6, "sites_by_unpaired_electrons": {"0": 6}, "bonds_of_the_added_H": {"Al": {"mean_number": 1.5, "mean_length_angstrom": 1.7}}, "formation_energy_in_hse06_ev": {"mean": 2.42, "standard_deviation": 0.62, "sites": 6}, "formation_energy_in_r2scan_ev": {"mean": 3.33, "standard_deviation": 0.59, "sites": 6}}, {"charge": "0", "sites_by_where_its_carriers_lie": {"on or beside the defect": 5, "some trapped elsewhere in the film": 1}, "sites_where_it_is_the_lowest_of_the_charges_tried_somewhere_in_the_gap": 0, "sites_by_unpaired_electrons": {"1": 6}, "sites_by_element_with_most_spin": {"Al": 6}, "the_guests_spin_and_bonds_are_of": "the 5 of these sites with no carrier elsewhere", "spin_on_the_added_H_where_the_state_has_unpaired_electrons": {"mean": 0.14, "standard_deviation": 0.05, "sites": 5}, "bonds_of_the_added_H": {"Al": {"mean_number": 2.0, "mean_length_angstrom": 1.75}}, "formation_energy_in_hse06_ev": {"mean": 6.43, "standard_deviation": 0.46, "sites": 6}, "formation_energy_in_r2scan_ev": {"mean": 6.59, "standard_deviation": 0.46, "sites": 6}}, {"charge": "−1", "sites_by_where_its_carriers_lie": {"on or beside the defect": 4, "some trapped elsewhere in the film": 2}, "sites_where_it_is_the_lowest_of_the_charges_tried_somewhere_in_the_gap": 6, "sites_by_unpaired_electrons": {"0": 6}, "the_guests_spin_and_bonds_are_of": "the 4 of these sites with no carrier elsewhere", "bonds_of_the_added_H": {"Al": {"mean_number": 2.0, "mean_length_angstrom": 1.75}}, "formation_energy_in_hse06_ev": {"mean": 9.7, "standard_deviation": 0.7, "sites": 6}, "formation_energy_in_r2scan_ev": {"mean": 9.28, "standard_deviation": 0.7, "sites": 6}}], "film": {"cells": 6, "atoms_in_a_cell": {"Al": 48, "N": 16, "O": 48}, "atoms_of_all_its_cells_by_number_of_bonds_in_r2scan": {"Al": {"4": 186, "5": 93, "6": 9}, "N": {"3": 4, "4": 92}, "O": {"2": 8, "3": 255, "4": 25}}, "density_in_r2scan_rvv10_g_per_cm3": 3.16, "static_dielectric_constant_in_r2scan": 9.03, "electronic_dielectric_constant_in_r2scan": 3.19, "gap_in_hse06_ev": 4.57, "gap_in_r2scan_ev": 3.68, "cells_found_to_trap_one_hole_stably_with_nothing_added_in_hse06": "6 of 6", "level_of_that_hole_above_valence_edge_in_hse06_ev": {"mean": 0.97, "standard_deviation": 0.38, "sites": 6}, "cells_found_to_trap_one_electron_stably_with_nothing_added_in_hse06": "0 of 6"}, "run_times": ["a batch of r²SCAN relaxations in our DFT code, 94 runs (112 atoms): 11 to 630 s each on 16 vCPUs (AMD EPYC, Intel Xeon).", "a batch of r²SCAN single points in our DFT code, 6 runs (112 atoms): 9 to 14 s each on 16 vCPUs (AMD EPYC).", "a batch of HSE06 relaxations in our DFT code, 34 runs (2 to 112 atoms): 13 to 613 s each on 16 vCPUs (AMD EPYC, Intel Xeon).", "a batch of HSE06 single points in our DFT code, 11 runs (112 atoms): 21 to 260 s each on 16 vCPUs (AMD EPYC)."]}